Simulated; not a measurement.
{"formula": "PuCl3", "space_group": "P6_3/m", "property": "surface energy and band edges", "of": {"face": "(1 1 -2 0)", "termination": "Cl, with Cl at 0.67 Å and Cl at 0.98 Å beneath it as cut"}, "method": {"name": "r²SCAN on a slab", "program": "dft"}, "notes": ["The cut parts a slightly buckled plane of atoms, and a face that ends in the whole plane can have very different values.", "The cut breaks 11.0 Pu–Cl (2.89 to 2.93 Å) bonds per nm², for the two new faces together.", "The slab is bare and stoichiometric. A learned potential (PET-OMat) chose its cut and starting positions, from which r²SCAN relaxed it, with its middle held.", "The values leave out spin–orbit coupling.", "The remaining notes are on the crystal's structure and ground state.", "A partly filled 5f shell has several states in r²SCAN, and a calculation can end in one that is up to 0.1 eV per atom above the lowest, with another gap and another ranking of the magnetic orders.", "r²SCAN puts the filled 5f levels of plutonium too high and the empty ones too low, so the real gap may be much wider than r²SCAN's, as it was by 1.5 to 2 eV in our tests of three dioxides.", "With spin–orbit coupling a gap in r²SCAN is usually too narrow, so it needn't be nearer the real one than the gap without.", "r²SCAN can choose the wrong magnetic order, or give one to a crystal that really has none."], "caution": "Some of these results are doubtful; see the notes after them.", "structure": {"cell": {"a": 7.412, "c": 4.284}, "sites": [["Pu", "2c", "1/3", "2/3", 0.25], ["Cl", "6h", 0.3895, 0.0853, 0.25]], "relaxed_in": "r²SCAN", "starting_structure": "a measured one from the Crystallography Open Database", "slab": {"atoms": 40, "thickness_A": 18.7, "surface_cell": {"a": 4.28, "b": 12.75, "gamma": 90.0}}}, "values": {"surface_energy_J_per_m2": null, "ionisation_energy_eV": null, "electron_affinity_eV": null}, "ground_state": {"method": "r²SCAN", "program": "dft", "energy_above_hull_meV_per_atom": 0, "magnetic_order": "ferromagnetic", "kind_of_order_is_decided_in_this_method": false}, "notes_on_the_results": {"notes": ["The slab, or the cell that it's set against, may not have kept the crystal's state of spins and orbitals, since the slab has under a quarter of that cell's gap. So its figures are unreliable, and none is given as a value.", "The remaining notes are on the crystal's structure and ground state.", "The ground state's moments on plutonium are the spins alone, without the orbital moments that spin–orbit coupling brings. The real moments on plutonium, and their order, may be quite different, or they may vanish.", "A distortion to a lower symmetry strains the crystal by up to 0.7% and shifts atoms by up to 0.04 Å, which is averaged out in the structure that is given."], "on_the_method": {"known_error": "None applies, since it gives no value."}}, "run_times": {"this_property": ["The learned potential PET-OMat, first guess at the structure, which DFT may not use (8 atoms): 11 s on 4 vCPUs (AMD EPYC).", "The learned potential PET-OMat, screening and relaxations of candidate slabs, 3 runs (at most 96 atoms): from 65 s (1 face) to 5.5 min (14 faces) on 16 vCPUs (AMD EPYC), summing to 8.0 min.", "r²SCAN relaxation in a fixed cell, 6 runs (spin-polarised, cell with vacuum): from 2.5 min (16 atoms, 18 k-points, 4 steps) to 23 min (24 atoms, 12 k-points, 4 steps) on 16 vCPUs, summing to 52 min.", "r²SCAN relaxation in a fixed cell, 2 runs (40 atoms, 12 k-points, spin-polarised, cell with vacuum, 4 steps): 82 min to 2.5 h each on 32 vCPUs (Intel Xeon).", "r²SCAN single point, 9 runs (spin-polarised): from 22 s (8 atoms, 210 k-points) to 13 min (40 atoms, 14 k-points, cell with vacuum) on 16 vCPUs (AMD EPYC), summing to 37 min.", "r²SCAN single point, 2 runs (spin-polarised): 82 s (8 atoms, 168 k-points) and 8.8 min (16 atoms, 12 k-points, cell with vacuum) on 4 vCPUs (AMD EPYC).", "r²SCAN single point, 2 runs (40 atoms, 21 k-points, spin-polarised, cell with vacuum): 43 min to 1.8 h each on 32 vCPUs (Intel Xeon).", "r²SCAN single point with band energies, 2 runs (spin-polarised, cell with vacuum): 3.4 min (24 atoms, 28 k-points, bands at 26 k-points) and 6.3 min (40 atoms, 21 k-points, bands at 21 k-points) on 16 vCPUs (AMD EPYC).", "r²SCAN single point with band energies, 2 runs (8 atoms, bands at 1 k-point, spin-polarised): 49 s (45 k-points) and 89 s (96 k-points) on 4 vCPUs (Intel Xeon).", "r²SCAN single point with band energies (40 atoms, 21 k-points, bands at 21 k-points, spin-polarised, cell with vacuum): 19 min on 32 vCPUs (AMD EPYC).", "HSE06 single point with band energies, 2 runs (8 atoms, 45 k-points, bands at 6 k-points, spin-polarised): 1.8 to 2.1 min each on 16 vCPUs.", "PBEsol+U single point, 2 runs (8 atoms, 12 k-points, spin-polarised): 8 to 14 s each on 4 vCPUs (AMD EPYC).", "PBEsol+U search for the lowest filling of the orbitals (8 atoms, 12 k-points, spin-polarised, light settings): 36 s on 4 vCPUs (AMD EPYC).", "HSE06 single point, with its SCF unconverged, 3 runs (spin-polarised, cell with vacuum): from 94 s (16 atoms, 12 k-points) to 7.3 min (24 atoms, 8 k-points) on 16 vCPUs (AMD EPYC), summing to 12 min.", "HSE06 single point (16 atoms, 12 k-points, spin-polarised, cell with vacuum): 46 min on 16 vCPUs (AMD EPYC).", "r²SCAN relaxation in a fixed cell, with its SCF unconverged, 3 runs (12 k-points, spin-polarised, cell with vacuum): from 9.6 min (24 atoms, 3 steps) to 15 min (40 atoms) on 16 vCPUs (AMD EPYC), summing to 37 min.", "r²SCAN single point, with its SCF unconverged, 2 runs (40 atoms, 21 k-points, spin-polarised, cell with vacuum): 12 min to 2.3 h each on 16 vCPUs.", "r²SCAN single point with band energies, with its SCF unconverged (40 atoms, 21 k-points, bands at 21 k-points, spin-polarised, cell with vacuum): 11 min on 16 vCPUs (Intel Xeon).", "Together these used 310 vCPU-hours.", "These runs were for 5 cuts of its faces together."]}}